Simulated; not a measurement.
{"formula": "Na3Np2TaN6", "space_group": "C2/m", "property": "effective masses", "method": {"name": "r²SCAN without spin–orbit coupling or phonons, as the bare bands' conductivity masses, averaged over each edge's carriers at 300 K", "program": "The DFT code and BoltzTraP2 26.3.1", "known_error": "We have no test on magnets or on bands as narrow as its holes', whose masses depend strongly on the functional, and whose real carriers often hop as small polarons."}, "notes": ["A carrier's mass is the harmonic mean over directions.", "The distance to the next band is the least at one k-point, among the states within 0.1 eV of the edge.", "The masses are averaged over magnetic domains.", "A density-of-states mass is that of one band with both spins which would hold as many carriers.", "The moments are held in their order, which a real crystal may have lost at 300 K. Another order, even of nearly the same energy, can halve or double a heavy mass.", "Values are capped at 50 mₑ. A heavier mass is only rough, and the interpolation's noise can make it far too light.", "In reality an actinide's 5f bands are much changed by spin–orbit coupling and by correlation, which are left out, so the figures for any edge that is made of them are only a rough guide.", "The remaining notes are on the crystal's structure and ground state.", "A partly filled 5f shell has several states in r²SCAN, and a calculation can end in one that is up to 0.1 eV per atom above the lowest, with another gap and another ranking of the magnetic orders.", "The ground state's moments on neptunium are the spins alone, without the orbital moments that spin–orbit coupling brings. The real moments on neptunium, and their order, may be quite different, or they may vanish.", "r²SCAN puts the filled 5f levels of neptunium too high and the empty ones too low, so the real gap may be much wider than r²SCAN's.", "r²SCAN can choose the wrong magnetic order, or give one to a crystal that really has none."], "caution": "Some of these results are doubtful; see the notes after them.", "structure": {"cell": {"a": 5.858, "b": 10.004, "c": 5.98, "beta": 109.58}, "sites": [["Na", "2a", 0, 0, 0], ["Na", "4g", 0, 0.3383, 0], ["Np", "4h", 0, 0.1682, 0.5], ["Ta", "2d", 0, 0.5, 0.5], ["N", "4i", 0.2423, 0, 0.6857], ["N", "8j", 0.2185, 0.3389, 0.6902]], "relaxed_in": "r²SCAN", "starting_structure": "a calculated one from the Alexandria database"}, "values": {"electron_mass_mₑ": 1.2, "electron_masses_by_direction_mₑ": {"along b": 0.61, "at 6° from a": 1.4, "at 6° from the normal to the ab plane": 8.8}, "electron_density_of_states_mass_mₑ": 1.7, "effective_density_of_conduction_states_at_300_K_per_cm3": 5.4e+19, "distance_to_the_next_conduction_band_of_its_spin_eV": 0.18, "distance_to_the_conduction_bottom_of_the_other_spin_eV": 0.64, "hole_mass_mₑ": 3.7, "hole_masses_by_direction_mₑ": {"along b": 1.8, "along a": 4.0, "normal to the ab plane": "over 50"}, "hole_density_of_states_mass_mₑ": 4.6, "effective_density_of_valence_states_at_300_K_per_cm3": 2.5e+20, "distance_to_the_next_valence_band_of_its_spin_eV": 0.07, "distance_to_the_valence_top_of_the_other_spin_eV": 1.19}, "ground_state": {"method": "r²SCAN", "program": "dft", "energy_above_hull_meV_per_atom": 32, "magnetic_order": "ferromagnetic", "kind_of_order_is_decided_in_this_method": false}, "notes_on_the_results": {"notes": ["Holes: 1.79 mₑ along b, 4.00 along a and 180 normal to the ab plane, with a harmonic mean of 3.69. Their density-of-states mass, that of one band with both spins which would hold as many carriers as all their valleys do, is 4.61 mₑ. At the edge's own wavevector, the next band of its spin lies 0.18 eV lower. Among the states within 0.1 eV of the edge, that vertical distance falls to about 0.07 eV. The other spin's edge lies about 1.19 eV lower.", "The gap of these bands, 0.18 eV, is well under HSE06's, 0.57, so their edges may be other states than the real ones, or have other shapes.", "The magnetic cell is twice as large as the crystal's primitive cell. That folds the bands, so the next band can be the same one, brought from another wavevector.", "The remaining notes are on the crystal's structure and ground state.", "The magnetic order is undecided, since an order that lay near or below parallel spins in rougher runs has no final run on this structure.", "A distortion to a lower symmetry strains the crystal by up to 0.7% and shifts atoms by up to 0.08 Å, which is averaged out in the structure that is given."]}, "run_times": {"this_property": ["r²SCAN single point with band energies, 6 runs (24 atoms, 140 k-points, spin-polarised): from 23 min (bands at 320 k-points) to 37 min (bands at 287 k-points) on 16 vCPUs (Intel Xeon), summing to 2.8 h.", "BoltzTraP2, band interpolation and Boltzmann transport (24 atoms, 8 bands, 583 irreducible k-points): 6 s on 4 vCPUs (Intel Xeon).", "Together these used 44 vCPU-hours."]}}